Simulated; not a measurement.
{"formula": "Pb2HIO6", "space_group": "P1", "property": "effective masses", "method": {"name": "r²SCAN without spin–orbit coupling or phonons, as the bare bands' conductivity masses, averaged over each edge's carriers at 300 K", "program": "The DFT code and BoltzTraP2 26.3.1", "known_error": "Without spin–orbit coupling, masses in compounds of Tl, Pb, Bi, Po or At can be far off, and in our tests on two lead chalcogenides were about four times the measured ones or more."}, "notes": ["A carrier's mass is the harmonic mean over directions.", "The distance to the next band is the least at one k-point, among the states within 0.1 eV of the edge.", "Spin–orbit coupling on its heavy atoms can change the masses markedly.", "Coordinates of k are in the reciprocal axes of the conventional cell.", "The remaining notes are on the crystal's structure and ground state.", "The gap in r²SCAN is typically 20 to 30% too narrow, by our tests."], "values": {"electron_mass_mₑ": 1.1, "electron_masses_by_direction_mₑ": {"at 11° from c": 0.96, "at 14° from the normal to the ac plane": 1.1, "at 9° from the normal to the bc plane": 1.3}, "electron_density_of_states_mass_mₑ": 1.1, "effective_density_of_conduction_states_at_300_K_per_cm3": 2.9e+19, "conduction_bottom_at": "Γ", "distance_to_the_next_conduction_band_eV": 2.32, "hole_mass_mₑ": 1.7, "hole_masses_by_direction_mₑ": {"at 16° from [011]": 0.92, "at 4° from [01−1]": 2.4, "at 16° from the normal to the bc plane": 4.3}, "hole_density_of_states_mass_mₑ": 3.1, "effective_density_of_valence_states_at_300_K_per_cm3": 1.4e+20, "valence_top_at": "zone-boundary point k = (0, 0.5, 0.5)", "distance_to_the_next_valence_band_eV": 0.2}, "structure": {"cell": {"a": 5.502, "b": 5.826, "c": 5.92, "alpha": 61.74, "beta": 62.63, "gamma": 64.14}, "sites": [["Pb", "1a", 0, 0, 0], ["Pb", "1a", 0.4646, 0.5318, 0.4948], ["H", "1a", 0.6634, 0.5898, 0.9014], ["I", "1a", 0.275, 0.3155, 0.1517], ["O", "1a", 0.0512, 0.5481, 0.3554], ["O", "1a", 0.0523, 0.525, 0.9182], ["O", "1a", 0.0815, 0.0584, 0.3615], ["O", "1a", 0.4815, 0.6169, 0.8881], ["O", "1a", 0.5261, 0.1376, 0.8997], ["O", "1a", 0.5406, 0.1582, 0.3313]], "relaxed_in": "r²SCAN", "starting_structure": "a calculated one from the Alexandria database"}, "ground_state": {"method": "r²SCAN", "program": "dft", "energy_above_hull_meV_per_atom": 23, "magnetic_order": "none"}, "run_times": {"this_property": ["r²SCAN single point with band energies, 5 runs (10 atoms, 4×4×4 k-mesh): from 8 s (bands at 320 k-points) to 13 s (bands at 270 k-points) on 16 vCPUs, summing to 55 s.", "BoltzTraP2, band interpolation and Boltzmann transport (10 atoms, 4 bands, 732 irreducible k-points): 14 s on 4 vCPUs (AMD EPYC).", "Together these used 16 vCPU-minutes."]}}